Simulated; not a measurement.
{"formula": "WFe4Zn", "space_group": "F-43m", "property": "band gap", "method": {"name": "HSE06, without phonons or spin–orbit coupling", "program": "dft", "known_error": "In our tests HSE06 closed several narrow gaps, of up to 0.3 eV, and an optical one of 0.75 eV. A zero can also be false where the real crystal has a lower symmetry."}, "notes": ["The remaining notes are on the crystal's structure and ground state.", "r²SCAN puts the magnetic metals Cr, Fe and Co too low in energy beside many of their compounds, so one that has been made can seem unstable, most of all where that element is among its competing phases.", "The magnetic orders were compared without spin–orbit coupling, which is strong on W, and can change which is lowest.", "r²SCAN can give a metal moments that are too large, or that the real one lacks, and can choose the wrong order."], "values": {"band_gap_eV": 0.0}, "structure": {"cell": {"a": 6.692}, "sites": [["W", "4a", 0, 0, 0], ["Fe", "16e", 0.6246, 0.6246, 0.6246], ["Zn", "4c", 0.25, 0.25, 0.25]], "relaxed_in": "r²SCAN", "starting_structure": "a calculated one from the Alexandria database"}, "ground_state": {"method": "r²SCAN", "program": "dft", "energy_above_hull_meV_per_atom": 194, "band_gap_eV": 0.0, "band_gap_with_spin_orbit_eV": 0.0, "magnetic_order": "ferrimagnetic"}, "notes_on_the_results": {"notes": ["Neither spin has a gap at the Fermi level in HSE06."]}, "run_times": {"this_property": ["HSE06 single point with band energies (6 atoms, 6×6×6 k-mesh, bands at 9 k-points, spin-polarised): 39 s on 16 vCPUs (AMD EPYC).", "HSE06 single point (6 atoms, 6×6×6 k-mesh, spin-polarised): 22 s on 16 vCPUs (AMD EPYC).", "Together these used 16 vCPU-minutes."]}}